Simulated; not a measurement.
{"property": "core-level binding energies and their shifts (XPS)", "surface": "bare amorphous InGaZnO₄", "species": "XeF2 (xenon difluoride), adsorbed whole. 1 of its F is bonded to 1 Ga of the surface; 1 of its F is bonded to 1 In of the surface.", "structure_from": "r²SCAN+rVV10 in our DFT code relaxed it, after a search with a learned potential. It's the lowest structure found in which the adsorbate stays whole, but the search also met a lower product of a reaction. In that functional it lies at -1.09 eV from the clean slab and the free adsorbate.", "series": ["Core levels after adsorption of fluorinating gases on bare amorphous InGaZnO₄, changing the gas"], "slab": "The slab was cut from a glass that the learned potential PET-MAD-S 1.6 quenched from the melt, and that r²SCAN+rVV10 relaxed to zero stress. Its lower part is held, and carries three split water molecules. That potential placed the water, and annealed the slab, and r²SCAN+rVV10 then chose among several forms. Here its cell has 51 O, 12 Zn, 12 In, 12 Ga, 6 H, Xe and 2 F in all, on 1.16 nm², which makes 0.86 of the added species per nm². This is one patch of 1.2 nm² of one glass, whose sites differ from each other and from other patches'.", "definition": "A binding energy is the energy that takes one electron out of that atom's core shell, with the other electrons relaxed and the nuclei held, as in the main line of an X-ray photoelectron spectrum (XPS). It counts from the clean face's vacuum level, with the substrate's own lines held where they are on the clean face, as spectra are aligned in practice. A measured spectrum counts from the sample's Fermi level, and so lies several eV lower, so it's the distances between the lines here, the substrate's included, that compare with one. A shift is this line less the other, so that a positive one is a higher binding energy. Its initial-state part is the change in the depth of the shell's Kohn–Sham level without a hole, and its final-state part is the rest, which is negative where the hole is better screened. Satellites, multiplets and vibrations are left out.", "method": "Plane-wave PAW DFT in VASP 6.6.1, in r²SCAN, HSE06 and PBEsol, all on that one structure, with a cutoff of 450 eV, real-space projectors, Gaussian smearing of 0.05 eV, the Γ point, and the Coulomb kernel cut off across the vacuum. The PAW files are O, Zn, In_d, Ga_d, H, Xe_GW and F. Each energy is the difference of two self-consistent total energies, with and without the hole (ΔSCF). The hole is spherical and has no spin, and the rest of the core is frozen. The runs have no spin. The electron leaves the slab. Our own classical correction turns the thin slab, with a hole in every cell, into a thick solid with one hole. It treats the hole as a charge in a layered dielectric (after Komsa and Pasquarello, Phys. Rev. Lett. 110, 095505, 2013), whose permittivity is the slab's own answer to a field in r²SCAN. With a hole the bands' fillings are held, with few or no empty bands, so VASP's warnings of too few bands and of their order are expected. The energy is minimised until a step gains under 3 meV, or for at most 16 steps (twice, if those still gain over 30), in PBEsol from the ground state's orbitals, and then in each other functional from the last one's. That aims at the state which grows out of the ground state, though where the hole pulls an empty level down, electrons can drift into it. Charges are Bader's, from critic2, and count the hole's own. They're only a rough guide to a shift, since a hole makes its atom's basin swell, and the border between two atoms of one element moves easily. So a species' gain of Bader electrons overstates what the hole draws from the slab, most of all where its atom is bonded to the surface. A bond here is a distance within about 0.4 Å of the sum of two covalent radii.", "scale": "The calculation gives only differences, so each functional is made to match one measured line of each element, which no shift depends on: F 1s at 694.31 eV in HF gas (as given by Beach, 1985); Xe 3d5/2 at 676.7 eV in Xe gas (as given by Schippers et al., 2014); In 3d5/2 at 443.9 eV from the Fermi level in indium (as given by the X-Ray Data Booklet), with HSE06 made to match r²SCAN on InMe3 gas instead; Ga 2p3/2 at 1116.4 eV from the Fermi level in gallium (as given by the X-Ray Data Booklet), with HSE06 made to match r²SCAN on GaMe3 gas instead; O 1s at 539.9 eV in H2O gas (as given by Ozaki et al., 2016); Zn 2p3/2 at 1021.8 eV from the Fermi level in zinc (as given by the X-Ray Data Booklet), with HSE06 made to match r²SCAN on ZnMe2 gas instead. ", "known_errors": "Our lab check was on OH, water and small molecules on oxides, half of them on TiO₂. r²SCAN missed 14 measured shifts between two lines of one element in one sample by 0.30 eV on average, or 11% of their mean size (HSE06 by 0.31 eV and PBEsol by 0.29 eV), and by 1.1 at most, and had the right sign in 14 of the 14 of 0.2 eV or more. It missed 4 distances between lines of unlike elements by 0.34 eV on average, or 0.16% (HSE06 by 0.26 eV and PBEsol by 0.53 eV), and by 0.5 at most. That met our own marks. It had no case like this one, with such a species on this sort of substrate, so these values' errors may be larger. The scale of In, Ga and Zn is set in a metallic crystal, and carries over to other materials less well. On such scales r²SCAN's binding energies of gases were off from measurements by -0.1 to +0.1 eV for Sn, -1.2 to -0.3 eV for Ti, -1.1 to -0.3 eV for Cr, +0.3 to +0.4 eV for Fe and +0.2 to +0.9 eV for Co (at most 0.3%), and no other element was tested. A distance between such a line and another element's has that error too, and shifts between like compounds should be surer. On the molecules by which we chose the PAW files, r²SCAN's shifts differed on average from those of all-electron PySCF, whose whole core relaxes, by 0.03 eV for F (3%; 8 molecules; 0.01 eV in the final-state part alone), 0.04 eV for Xe (1%; 2 molecules; 0.05 eV in the final-state part alone), 0.04 eV for In (2%; 3 molecules; 0.08 eV in the final-state part alone), 0.04 eV for Ga (2%; 4 molecules; 0.29 eV in the final-state part alone), 0.03 eV for O (2%; 8 molecules; 0.05 eV in the final-state part alone) and 0.14 eV for Zn (6%; 3 molecules; 0.29 eV in the final-state part alone). In tests on a few insulators and semiconductors, a line moved by 0.03 eV on average and 0.16 at most with the holes twice as far apart, at the same coverage (21 holes, in PBEsol); by 0.03 eV on average and 0.10 at most with a thicker slab (9 holes, in PBEsol); by 0.01 eV on average and 0.08 at most with a finer k-mesh (15 holes, in PBEsol); by 0.03 eV on average and 0.13 at most with a cutoff of 600 eV and exact projectors (9 holes, in r²SCAN). Between our thin slabs of one compound, the distance of the substrate's own lines from each other varies by up to about 0.4 eV (0.7 in SrTiO₃). No shift of a surface species from a free molecule was checked against measurements, and such a one also has the error of the face's vacuum level. The lines are for this coverage, and include the field of the species in the other cells. In three PBEsol tests outside metals, a quarter of the coverage moved a line by 0.14 to 0.37 eV, or 14 to 27% of the species' change to the vacuum level. A line also depends on its structure: bonds 0.02 Å shorter moved one molecule's Hf 4f by 0.22 eV.", "substrate": {"about": "Its own lines are of a hole on one atom near the clean slab's middle, which is only 5 Å under its outermost atoms, moved by their initial-state shifts to the mean of that element's atoms there.", "binding_energy_eV": {"In 3d5/2": {"r²SCAN": 450.38, "HSE06": 450.5, "PBEsol": 450.19}, "Ga 2p3/2": {"r²SCAN": 1123.01, "HSE06": 1123.15, "PBEsol": 1122.76}, "Zn 2p3/2": {"r²SCAN": 1027.16, "HSE06": 1027.3, "PBEsol": 1027.0}, "O 1s": {"r²SCAN": 536.04, "HSE06": 536.05, "PBEsol": 536.09}}, "standard_deviation_of_those_atoms'_levels_in_r²SCAN_eV": {"In": 0.25, "Ga": 0.2, "Zn": 0.23, "O": 0.27}, "electronic_permittivity_in_the_slab's_middle_in_r²SCAN": 4.2, "change_of_the_vacuum_level_from_the_clean_face's_in_r²SCAN_eV": -0.39}, "lines": [{"line": "F 1s", "atom": "F1", "which_is": "F in XeF2, bonded to Xe, and to Ga of the surface", "atoms_like_it_with_itself": 1, "bond_lengths_ang": {"Xe": [2.04], "surface Ga": [2.13]}, "height_over_the_clean_face's_outermost_heavy_atom_ang": -0.5, "rerun": "So r²SCAN and HSE06 were run again from r²SCAN's own ground state, which stops sooner, with less of that transfer, and those are the values here. Where a transfer is real, the first value may be the better one. PBEsol's correction for the images takes the new dipole too. At first r²SCAN gave 691.02 eV.", "doubt": "Its energy was slow to settle, probably as electrons drifted into a level that the hole pulls down. So every functional's value may include some or all of that transfer, and a measured line may be split, or lie higher. ", "binding_energy_eV": {"r²SCAN": 691.18, "HSE06": 691.33, "PBEsol": 691.06}, "shifts": [{"from": "free XeF2's F bonded to Xe", "eV": {"r²SCAN": -0.16, "HSE06": 0.11, "PBEsol": -0.41}, "initial-state_part_in_r²SCAN_eV": 1.88, "final-state_part_in_r²SCAN_eV": -2.04}], "in_r²SCAN": {"bader_charge_without_and_with_the_hole_e": [-0.63, -0.02], "species'_gain_of_bader_electrons_with_the_hole": 0.48, "correction_for_the_hole's_images_already_included_eV": 2.61}}, {"line": "Xe 3d5/2", "atom": "Xe2", "which_is": "Xe in XeF2, bonded to 2 F", "atoms_like_it_with_itself": 1, "bond_lengths_ang": {"F": [2.02, 2.04]}, "height_over_the_clean_face's_outermost_heavy_atom_ang": 0.1, "binding_energy_eV": {"r²SCAN": null, "HSE06": null, "PBEsol": null}}, {"line": "F 1s", "atom": "F3", "which_is": "F in XeF2, bonded to Xe, and to In of the surface", "atoms_like_it_with_itself": 1, "bond_lengths_ang": {"Xe": [2.02], "surface In": [2.38]}, "height_over_the_clean_face's_outermost_heavy_atom_ang": 0.8, "rerun": "So r²SCAN and HSE06 were run again from r²SCAN's own ground state, which stops sooner, with less of that transfer, and those are the values here. Where a transfer is real, the first value may be the better one. PBEsol's correction for the images takes the new dipole too. At first r²SCAN gave 690.75 eV.", "doubt": "Its energy was slow to settle, probably as electrons drifted into a level that the hole pulls down. So every functional's value may include some or all of that transfer, and a measured line may be split, or lie higher. ", "binding_energy_eV": {"r²SCAN": 691.04, "HSE06": 691.2, "PBEsol": 690.86}, "shifts": [{"from": "free XeF2's F bonded to Xe", "eV": {"r²SCAN": -0.31, "HSE06": -0.02, "PBEsol": -0.6}, "initial-state_part_in_r²SCAN_eV": 1.9, "final-state_part_in_r²SCAN_eV": -2.21}], "in_r²SCAN": {"bader_charge_without_and_with_the_hole_e": [-0.6, 0.0], "species'_gain_of_bader_electrons_with_the_hole": 0.52, "correction_for_the_hole's_images_already_included_eV": 2.7}}, {"line": "In 3d5/2", "atom": "In4", "which_is": "surface In bonded to 4 O, and to F of the species", "atoms_like_it_with_itself": 1, "bond_lengths_ang": {"O": [1.99, 2.0, 2.08, 2.33], "species F": [2.38]}, "height_over_the_clean_face's_outermost_heavy_atom_ang": -1.0, "binding_energy_eV": {"r²SCAN": 450.13, "HSE06": 450.2, "PBEsol": 450.02}, "shifts": [{"from": "the substrate's own line", "eV": {"r²SCAN": -0.26, "HSE06": -0.3, "PBEsol": -0.17}, "initial-state_part_in_r²SCAN_eV": -0.41, "final-state_part_in_r²SCAN_eV": 0.15}], "in_r²SCAN": {"bader_charge_without_and_with_the_hole_e": [1.86, 2.31], "correction_for_the_hole's_images_already_included_eV": 2.59}}, {"line": "Ga 2p3/2", "atom": "Ga5", "which_is": "surface Ga bonded to 4 O, and to F of the species", "atoms_like_it_with_itself": 1, "bond_lengths_ang": {"O": [1.83, 1.85, 1.87, 2.01], "species F": [2.13]}, "height_over_the_clean_face's_outermost_heavy_atom_ang": -1.7, "binding_energy_eV": {"r²SCAN": 1122.98, "HSE06": 1123.11, "PBEsol": 1122.75}, "shifts": [{"from": "the substrate's own line", "eV": {"r²SCAN": -0.03, "HSE06": -0.04, "PBEsol": 0.0}, "initial-state_part_in_r²SCAN_eV": -0.33, "final-state_part_in_r²SCAN_eV": 0.3}], "in_r²SCAN": {"bader_charge_without_and_with_the_hole_e": [1.9, 2.29], "correction_for_the_hole's_images_already_included_eV": 2.53}}], "agreement_of_the_functionals": {"shifts_whose_sign_they_agree_on": 1, "shifts_whose_sign_they_disagree_on": 1, "other_shifts_within_0.1_eV_of_zero_in_one_or_more": 2, "their_mean_span": "0.32 eV, or 169% of the shifts' mean size"}, "clean_face's_top_atoms'_binding_energies_in_r²SCAN_eV": ["Ga bonded to 4 O, 2.5 Å deep: 1122.68", "Ga bonded to 4 O, 1.2 Å deep: 1123.17", "In bonded to 4 O, 1.1 Å deep: 450.23"], "structure": {"about": "In Å, with z along the outward normal. The atoms with lines are numbered, and the rest of the species and the slab's nearest atoms follow.", "cell_ang": [[10.829, 0.0, 0.0], [0.318, 10.751, 0.0], [0.0, 0.0, 23.0]], "atoms": ["F1 0.00 0.00 0.00", "Xe2 -1.24 1.51 0.61", "F3 -2.63 2.83 1.23", "In4 -3.11 4.33 -0.56", "Ga5 1.60 -0.60 -1.27", "O 2.10 -1.67 0.13", "O 2.10 1.14 -1.64", "O 0.43 -1.11 -2.63", "O -1.13 4.52 -0.44", "O -4.57 5.18 0.50", "O 2.99 -1.60 -2.32", "O -3.65 2.78 -1.85", "O -3.81 5.96 -2.07", "Ga 3.25 -2.66 -0.83", "Ga 1.76 -1.95 -3.74", "Ga -5.11 6.32 -0.74", "Zn -1.45 -1.01 -2.51", "Zn 3.96 1.37 -1.48", "Ga -0.34 4.55 -2.03", "O -2.83 -0.72 -1.20", "Zn -3.53 0.93 -1.93", "In -5.18 3.33 -3.24"]}, "run_times": ["the ground state of a slab in VASP, in PBEsol and then r²SCAN and then HSE06, with its answer to a field (96 atoms): 1,769 s on 16 vCPUs (Intel Xeon).", "a core hole of a slab in VASP, in PBEsol and then r²SCAN and then HSE06, 5 runs (96 atoms): 867 to 2,115 s each on 16 vCPUs (AMD EPYC, Intel Xeon).", "a core hole of a slab in VASP, in r²SCAN and then HSE06, 2 runs (96 atoms): 1,814 to 1,917 s each on 16 vCPUs (AMD EPYC, Intel Xeon)."]}